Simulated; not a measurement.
{"formula": "Ag2NiVSe4", "space_group": "P-42m", "property": "band gap and magnetic moments under pressure", "method": {"name": "r²SCAN+rVV10, from cells of slightly less and more volume with the shape and atoms relaxed, at 0 K", "program": "dft", "known_error": "In our tests of r²SCAN on nine mostly stiff crystals without moments, the gap's dE/d ln V was on average 1.0 eV from the measured one and its dE/dP 7 meV per GPa, though a soft crystal's error per GPa can be many times that, and those tests say nothing of a magnet's slopes."}, "notes": ["The remaining notes are on the crystal's structure and ground state.", "r²SCAN's large moments can open a gap in a chalcogenide or pnictide of Fe, Co or Ni that is really a metal, as FeSe is, though a real gap may also be over twice as wide.", "r²SCAN+rVV10 can choose the wrong magnetic order, or give one to a crystal that really has none."], "caution": "The crystal's structure or ground state is in some doubt; see the notes after the results.", "structure": {"cell": {"a": 6.012, "c": 5.58}, "sites": [["Ag", "2e", 0.5, 0, 0], ["Ni", "1b", 0.5, 0.5, 0.5], ["V", "1d", 0.5, 0.5, 0], ["Se", "4n", 0.2782, 0.2782, 0.2603]], "relaxed_in": "r²SCAN+rVV10", "starting_structure": "a calculated one from the Open Quantum Materials Database"}, "values": {"gap_slope_with_pressure_meV_per_GPa": -58.3, "gap_slope_with_log_volume_eV": 1.7, "least_direct_gap_slope_with_log_volume_eV": 1.29, "log_moment_slope_with_log_volume": 0.39, "hydrostatic_bulk_modulus_GPa": 29.2}, "ground_state": {"method": "r²SCAN+rVV10", "program": "dft", "energy_above_hull_meV_per_atom": 85, "band_gap_eV": 0.09, "magnetic_order": "antiferromagnetic"}, "notes_on_the_results": {"notes": ["With 1% less and more volume (steps of 0.01 in ln V), and the shape and atoms relaxed, in the same magnetic order, the pressure changes by +0.29 and −0.29 GPa, which is a bulk modulus of 29.2 GPa. Each 1% of volume changes a by 0.37% and c by 0.26%.", "The r²SCAN+rVV10 gap changes by −17 meV when squeezed and by +17 meV when stretched, so dE/d ln V is 1.70 eV and dE/dP is −58.3 meV per GPa.", "The least direct gap changes by −13 meV when squeezed and by +13 meV when stretched, so its dE/d ln V is 1.29 eV and its dE/dP is −44.3 meV per GPa.", "The integral of the spin density's size, which is 0.22 μB per atom, changes by −0.35% when squeezed and by +0.43% when stretched, so d ln m/d ln V is 0.39.", "The remaining notes are on the crystal's structure and ground state.", "In its magnetic order, a distortion shifts atoms by up to 0.08 Å, which is averaged out in the structure that is given."]}, "run_times": {"this_property": ["r²SCAN+rVV10 relaxation in a fixed cell, 5 runs (32 atoms, 108 k-points, spin-polarised): from 96 s (1 step) to 4.2 min (6 steps) on 16 vCPUs (AMD EPYC), summing to 13 min.", "r²SCAN+rVV10 single point with band energies, 3 runs (32 atoms, 108 k-points, spin-polarised): from 2.1 min (bands at 41 k-points) to 2.8 min (bands at 44 k-points) on 16 vCPUs (AMD EPYC), summing to 7.3 min.", "Together these used 5.3 vCPU-hours."]}}